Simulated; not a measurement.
{"formula": "KRaBP2O8", "space_group": "Cc", "property": "electric field gradients and quadrupole couplings", "method": {"name": "r²SCAN", "program": "dft", "known_error": "In our tests on 74 crystals, 83 quadrupole couplings of various elements lay typically 10% from the measured ones, and within 25% four times in five, though small ones can be far off."}, "notes": ["The gradients are for atoms at rest. Vzz is the tensor's principal value of largest size. A coupling is the size of eQVzz/h, for the isotope's tabulated quadrupole moment Q (Stone, IAEA, INDC(NDS)-0833, 2021). A site's number counts its element's sites in the structure's order.", "We haven't compared a gradient at Ra with measurement, so the known error doesn't cover it.", "The values leave out spin–orbit coupling.", "The remaining notes are on the crystal's structure and ground state.", "Nearly all the compounds of Ra from which the hull is built are copies of like elements' compounds, so a missing competing phase is likelier than usual.", "The gap in r²SCAN is typically 20 to 30% too narrow, by our tests."], "values": {"sites": {"K": {"Vzz_1e21_V_per_m2": 1.52, "asymmetry": 0.72, "isotope": "39K", "quadrupole_coupling_size_MHz": 2.22, "highest_NQR_line_MHz": 1.2}, "Ra": {"Vzz_1e21_V_per_m2": 24.1, "asymmetry": 0.57}, "B": {"Vzz_1e21_V_per_m2": -0.112, "asymmetry": 0.74, "Vzz_axis": "at 23° to its shortest bond (to O)", "isotope": "11B", "quadrupole_coupling_size_MHz": 0.11, "highest_NQR_line_MHz": 0.06}, "P1": {"Vzz_1e21_V_per_m2": -4.27, "asymmetry": 0.59}, "P2": {"Vzz_1e21_V_per_m2": -4.42, "asymmetry": 0.72}, "O1": {"Vzz_1e21_V_per_m2": 11.7, "asymmetry": 0.4, "isotope": "17O", "quadrupole_coupling_size_MHz": 7.24, "highest_NQR_line_MHz": 2.11}, "O2": {"Vzz_1e21_V_per_m2": 7.6, "asymmetry": 0.21, "isotope": "17O", "quadrupole_coupling_size_MHz": 4.7, "highest_NQR_line_MHz": 1.4}, "O3": {"Vzz_1e21_V_per_m2": 7.85, "asymmetry": 0.17, "isotope": "17O", "quadrupole_coupling_size_MHz": 4.86, "highest_NQR_line_MHz": 1.45}, "O4": {"Vzz_1e21_V_per_m2": 11.8, "asymmetry": 0.46, "isotope": "17O", "quadrupole_coupling_size_MHz": 7.3, "highest_NQR_line_MHz": 2.11}, "O5": {"Vzz_1e21_V_per_m2": 7.97, "asymmetry": 0.21, "isotope": "17O", "quadrupole_coupling_size_MHz": 4.93, "highest_NQR_line_MHz": 1.47}, "O6": {"Vzz_1e21_V_per_m2": 11.5, "asymmetry": 0.47, "isotope": "17O", "quadrupole_coupling_size_MHz": 7.12, "highest_NQR_line_MHz": 2.05}, "O7": {"Vzz_1e21_V_per_m2": 7.73, "asymmetry": 0.22, "isotope": "17O", "quadrupole_coupling_size_MHz": 4.79, "highest_NQR_line_MHz": 1.42}, "O8": {"Vzz_1e21_V_per_m2": 11.4, "asymmetry": 0.43, "isotope": "17O", "quadrupole_coupling_size_MHz": 7.06, "highest_NQR_line_MHz": 2.05}}}, "structure": {"cell": {"a": 10.291, "b": 10.283, "c": 8.811, "beta": 124.74}, "sites": [["K", "4a", 0, 0.072, 0], ["Ra", "4a", 0.116, 0.3131, 0.5022], ["B", "4a", 0.4279, 0.1299, 0.2509], ["P", "4a", 0.2485, 0.3225, 0.9981], ["P", "4a", 0.3558, 0.0714, 0.5025], ["O", "4a", 0.0681, 0.2879, 0.8554], ["O", "4a", 0.1805, 0.0579, 0.411], ["O", "4a", 0.2727, 0.4558, 0.0808], ["O", "4a", 0.2914, 0.2146, 0.1465], ["O", "4a", 0.3338, 0.3017, 0.9053], ["O", "4a", 0.4018, 0.0443, 0.3628], ["O", "4a", 0.4207, 0.2, 0.6024], ["O", "4a", 0.4546, 0.0446, 0.138]], "relaxed_in": "r²SCAN", "starting_structure": "a guess, made by putting other elements into another crystal's structure, with its cell estimated from like compounds, by learned potentials and a fit to DFT's volumes"}, "ground_state": {"method": "r²SCAN", "program": "dft", "energy_above_hull_meV_per_atom": 0, "magnetic_order": "none"}, "notes_on_the_results": {"notes": ["By Löwdin's projections, B's p orbital along the axis of Vzz holds 0.59 electrons, and the two across it 0.59 each on average. These counts move charge from anions to cations, so they compare only between sites with like neighbours, and to about 0.03 electron. In our tests an imbalance of under 0.2 electron followed the gradient poorly."]}, "run_times": {"this_property": ["r²SCAN single point with electric field gradients (26 atoms, 5×5×5 k-mesh): 32 s on 16 vCPUs (Intel Xeon).", "r²SCAN single point (26 atoms, 5×5×5 k-mesh): 50 s on 16 vCPUs (Intel Xeon).", "Together these used 22 vCPU-minutes."]}}